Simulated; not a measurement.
{"formula": "TiTa2Te4Se2", "space_group": "P3m1", "property": "relaxed structure and formation energy", "method": {"name": "r²SCAN+rVV10", "program": "dft", "known_error": "On layered crystals in our tests, it missed measured formation enthalpies by 0.08 eV per atom and volumes by 1.9% on average. Its competing phases and elements may have used any of our builds. Put on one zero, their energies agreed within 0.13 meV per atom in nine of ten, but about one magnetic run in fifty ended in another state."}, "notes": ["A learned potential took the relaxation's first steps, and DFT finished it. No distortion of lower symmetry was looked for, except any that an order of spins or orbitals brings, so the crystal may be unstable against one.", "The values with spin–orbit coupling rest on a further run, with no atom moved and the spins started along c. All the others leave it out.", "The hull is built from a list of measured and predicted phases of these elements, in the same method. Most of those were relaxed by a learned potential and then loosely by DFT, which in a few left the potential's cell as it was.", "In our tests the cohesive energies of 22 transition metals missed by 0.4 eV per atom on average, and a compound carries its elements' errors in proportion.", "A label such as Ta1 counts that element's sites, in the structure's order.", "Our list of phases has no other structure of this formula, so none was compared.", "The magnetic orders were compared without spin–orbit coupling, which is strong on Ta, and can change which is lowest.", "r²SCAN+rVV10 can give a metal moments that are too large, or that the real one lacks, and can choose the wrong order."], "caution": "Some of these results are doubtful; see the notes after them.", "structure": {"cell": {"a": 3.621, "c": 21.06}, "sites": [["Ti", "1a", 0, 0, 0], ["Ta", "1a", 0, 0, 0.345], ["Ta", "1b", "1/3", "2/3", 0.683], ["Te", "1a", 0, 0, 0.5954], ["Te", "1a", 0, 0, 0.7703], ["Te", "1b", "1/3", "2/3", 0.2575], ["Te", "1b", "1/3", "2/3", 0.4325], ["Se", "1b", "1/3", "2/3", 0.0741], ["Se", "1b", "1/3", "2/3", 0.9252]], "relaxed_in": "r²SCAN+rVV10", "before_relaxation": {"source": "a calculated one from the Alexandria database", "space_group": "P3m1", "cell": {"a": 3.63, "c": 22.164}, "sites": [["Ti", "1a", 0, 0, 0], ["Ta", "1a", 0, 0, 0.3484], ["Ta", "1b", "1/3", "2/3", 0.6844], ["Te", "1a", 0, 0, 0.6001], ["Te", "1a", 0, 0, 0.7684], ["Te", "1b", "1/3", "2/3", 0.2641], ["Te", "1b", "1/3", "2/3", 0.4324], ["Se", "1b", "1/3", "2/3", 0.0712], ["Se", "1b", "1/3", "2/3", 0.9281]]}}, "values": {"formation_energy_eV_per_atom": -0.635, "energy_above_hull_meV_per_atom": 103, "cohesive_energy_eV_per_atom": 4.75, "band_gap_eV": 0.0, "states_at_fermi_level_per_eV_per_atom": 0.55, "unenhanced_sommerfeld_coefficient_mJ_per_K2_per_mol_of_atoms": 1.3, "density_g_per_cm3": 7.49, "volume_Å3_per_atom": 26.57, "magnetic_order": "antiferromagnetic", "kind_of_order_is_decided_in_this_method": false, "net_moment_μB_per_formula_unit": 0.0, "formation_energy_with_spin_orbit_eV_per_atom": -0.635, "band_gap_with_spin_orbit_eV": 0.0, "states_at_fermi_level_with_spin_orbit_per_eV_per_atom": 0.56, "dimensions_of_bonding": 2, "is_polar": true, "nearest_neighbours_Å": {"Ti–Se": 2.61, "Ta–Te": 2.79}, "neighbours": {"Ti": "6 Se (3 at 2.61 and 3 at 2.62 Å) [TiSe₆ trigonal prism]", "Ta1 and Ta2": "6 Te at 2.79 Å and 6 Ta at 3.62 Å [TaTe₆ trigonal prism]", "Te1, Te2, Te3 and Te4": "3 Ta at 2.79 Å", "Se1 and Se2": "3 Ti at 2.61 to 2.62 Å"}, "shortest_distances_of_other_pairs_Å": {"Ti–Ti": 3.62}, "lowest_mixture_of_other_formulas": [{"formula": "TiTa4Se8", "space_group": "P6_3/mmc", "share_of_atoms": 0.361, "formation_energy_eV_per_atom": -1.06, "structure_is_by_analogy": true}, {"formula": "TaTe2", "space_group": "C2/m", "share_of_atoms": 0.25, "formation_energy_eV_per_atom": -0.428, "structure_is_from": "the Materials Project"}, {"formula": "TiTe2", "space_group": "P-3m1", "share_of_atoms": 0.25, "formation_energy_eV_per_atom": -0.83, "structure_is_from": "the Materials Project"}, {"formula": "TaTe4", "space_group": "P4/ncc", "share_of_atoms": 0.139, "formation_energy_eV_per_atom": -0.297, "structure_is_from": "the Materials Project"}], "energy_above_that_mixture_meV_per_atom": 103}, "notes_on_the_results": {"notes": ["The states at the Fermi level are averaged over about 0.1 eV. Its bands overlap so little that this average may be what gives it most of them, so they and the Sommerfeld coefficient are only rough.", "Through its 6 Se, Ti shares edges with 6 Ti. Through its 6 Te, each Ta shares edges with 6 Ta.", "The strongest bonds, judged by their lengths, form layers, and the shortest contact between those is Te–Se at 3.86 Å.", "The formation energy is relative to ω-Ti (lower in r²SCAN+rVV10 than its usual form), bcc Ta, trigonal Te and trigonal Se.", "The magnetic order is undecided, since the lowest states are too close to rank with confidence.", "Any gap is under 0.05 eV, as the valence and conduction bands touch or nearly do. They are at most 0.02 eV apart."]}, "run_times": {"relaxation_and_ground_state": ["The learned potential PET-MAD, first guess at the structure, which DFT may not use (9 atoms): 13 s on 4 vCPUs (AMD EPYC).", "r²SCAN+rVV10 single point, 3 runs (9 atoms): from 19 s (242 k-points, light settings) to 31 s (98 k-points, spin-polarised) on 4 vCPUs (Intel Xeon), summing to 75 s.", "r²SCAN+rVV10 single point, 17 runs (spin-polarised, light settings): from 9 s (9 atoms, 288 k-points) to 2.6 min (18 atoms, 144 k-points) on 16 vCPUs, summing to 20 min.", "r²SCAN+rVV10 relaxation, 4 runs (spin-polarised): from 28 s (9 atoms, 200 k-points, 7 steps) to 5.9 min (36 atoms, 160 k-points, 4 steps) on 16 vCPUs, summing to 7.8 min.", "r²SCAN+rVV10 single point (18 atoms, 72 k-points, spin-polarised, light settings): 2.2 min on 16 vCPUs (AMD EPYC).", "r²SCAN+rVV10 single point with band energies (36 atoms, 160 k-points, bands at 99 k-points, spin-polarised): 6.3 min on 16 vCPUs (AMD EPYC).", "r²SCAN+rVV10 single point with density of states (36 atoms, 45 k-points, 360-point k-mesh for the density of states, spin-polarised): 15 min on 16 vCPUs (AMD EPYC).", "r²SCAN+rVV10+SOC single point with density of states (36 atoms, 45 k-points, 360-point k-mesh for the density of states): 19 min on 16 vCPUs (AMD EPYC).", "Together these used 19 vCPU-hours."]}}